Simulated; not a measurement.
{"formula": "BaPdO3", "space_group": "C2/m", "property": "electric field gradients and quadrupole couplings", "method": {"name": "r²SCAN", "program": "dft", "known_error": "In our tests on 74 crystals, 83 quadrupole couplings of various elements lay typically 10% from the measured ones, and within 25% four times in five, though small ones can be far off."}, "notes": ["The gradients are for atoms at rest. Vzz is the tensor's principal value of largest size. A coupling is the size of eQVzz/h, for the isotope's tabulated quadrupole moment Q (Stone, IAEA, INDC(NDS)-0833, 2021). A site's number counts its element's sites in the structure's order."], "caution": "Some of these results are doubtful; see the notes after them.", "structure": {"cell": {"a": 10.007, "b": 5.732, "c": 15.333, "beta": 103.25}, "sites": [["Ba", "4i", 0.128, 0, 0.4272], ["Ba", "4i", 0.2857, 0, 0.7505], ["Ba", "4i", 0.3472, 0, 0.0785], ["Pd", "2a", 0, 0, 0], ["Pd", "2d", 0, 0.5, 0.5], ["Pd", "4i", 0.0286, 0, 0.1786], ["Pd", "4i", 0.4084, 0, 0.3215], ["O", "4i", 0.1397, 0, 0.9253], ["O", "4i", 0.198, 0, 0.2779], ["O", "4i", 0.4008, 0, 0.601], ["O", "8j", 0.0717, 0.2567, 0.7691], ["O", "8j", 0.0922, 0.2254, 0.0967], ["O", "8j", 0.1174, 0.2699, 0.5826]], "relaxed_in": "r²SCAN", "starting_structure": "a calculated one from the Alexandria database"}, "values": {"sites": {"Ba1": {"Vzz_1e21_V_per_m2": 10.3, "asymmetry": 0.83, "isotope": "137Ba", "quadrupole_coupling_size_MHz": 58.5, "highest_NQR_line_MHz": 32.4}, "Ba2": {"Vzz_1e21_V_per_m2": 9.29, "asymmetry": 0.05, "isotope": "137Ba", "quadrupole_coupling_size_MHz": 53.0, "highest_NQR_line_MHz": 26.5}, "Ba3": {"Vzz_1e21_V_per_m2": 8.65, "asymmetry": 0.01, "isotope": "137Ba", "quadrupole_coupling_size_MHz": 49.4, "highest_NQR_line_MHz": 24.7}, "Pd1": {"Vzz_1e21_V_per_m2": null}, "Pd2": {"Vzz_1e21_V_per_m2": null}, "Pd3": {"Vzz_1e21_V_per_m2": null}, "Pd4": {"Vzz_1e21_V_per_m2": null}, "O1": {"Vzz_1e21_V_per_m2": -13.8, "asymmetry": 0.07, "Vzz_axis": "along b", "isotope": "17O", "quadrupole_coupling_size_MHz": 8.57, "highest_NQR_line_MHz": 2.57}, "O2": {"Vzz_1e21_V_per_m2": 15.5, "asymmetry": 0.45, "Vzz_axis": "at 14° to its shortest bond (to Pd)", "isotope": "17O", "quadrupole_coupling_size_MHz": 9.57, "highest_NQR_line_MHz": 2.77}, "O3": {"Vzz_1e21_V_per_m2": -14.4, "asymmetry": 0.22, "Vzz_axis": "along b", "isotope": "17O", "quadrupole_coupling_size_MHz": 8.93, "highest_NQR_line_MHz": 2.65}, "O4": {"Vzz_1e21_V_per_m2": 16.2, "asymmetry": 0.49, "Vzz_axis": "at 12° to its shortest bond (to Pd)", "isotope": "17O", "quadrupole_coupling_size_MHz": 10.0, "highest_NQR_line_MHz": 2.88}, "O5": {"Vzz_1e21_V_per_m2": -14.9, "asymmetry": 0.21, "Vzz_axis": "at 90° to its shortest bond (to Pd)", "isotope": "17O", "quadrupole_coupling_size_MHz": 9.21, "highest_NQR_line_MHz": 2.74}, "O6": {"Vzz_1e21_V_per_m2": -13.7, "asymmetry": 0.08, "Vzz_axis": "at 89° to its shortest bond (to Pd)", "isotope": "17O", "quadrupole_coupling_size_MHz": 8.49, "highest_NQR_line_MHz": 2.54}}}, "ground_state": {"method": "r²SCAN", "program": "dft", "energy_above_hull_meV_per_atom": 26, "magnetic_order": "none"}, "notes_on_the_results": {"notes": ["In 10²¹ V/m², Vzz comes out as −4.01 (asymmetry 0.69) at Pd1, +3.17 (asymmetry 0.43) at Pd2, +3.39 (asymmetry 0.26) at Pd3 and +3.28 (asymmetry 0.80) at Pd4. That isn't given as a value, since it's what is left of large parts that cancel, on which our codes have disagreed.", "By Löwdin's projections, O2's p orbital along the axis of Vzz holds 1.41 electrons, and the two across it 1.75 each on average; O4's p orbital along the axis of Vzz holds 1.40 electrons, and the two across it 1.76 each on average; O5's p orbital along the axis of Vzz holds 1.85 electrons, and the two across it 1.50 each on average. These counts move charge from anions to cations, so they compare only between sites with like neighbours, and to about 0.03 electron. In our tests such counts followed large changes of a gradient, but not always those of about 10%.", "Where the asymmetry is near 1, Vzz's sign and axis say little.", "The remaining notes are on the crystal's structure and ground state.", "The crystal lies 26 meV per atom above another structure of this formula, one built by analogy with a form of BaMnO₃, in space group P6_3cm.", "In our tests on compounds of Rh, Ir, Pd, Pt or Au with oxygen or a halogen, so narrow a gap in r²SCAN was typically 45 to 65% narrower than HSE06's, which may itself be too wide."]}, "run_times": {"this_property": ["r²SCAN single point with electric field gradients (30 atoms, 98 k-points): 30 s on 16 vCPUs (Intel Xeon).", "r²SCAN single point (30 atoms, 98 k-points): 27 s on 16 vCPUs (Intel Xeon).", "Together these used 15 vCPU-minutes."]}}